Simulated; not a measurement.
{"series": "Capture at the levels of Ni_Ti in rutile TiO₂", "what_changes": "the charge", "about": "These values are gathered from the members' own records, and the series may have further members that aren't given here. A pair of members is compared in the methods that have both. The methods disagree on it if two put it in opposite orders, each by more than any stated margin, and it's otherwise too close to tell if one is within that margin. Signs are counted likewise. A percentage is null where the mean size is within the margin. Agreement between methods doesn't show that they're right.", "quantities": [{"quantity": "the level above the valence band, in eV", "methods_and_checks": ["DFT, in supercells of 120 to 224 sites, with the screened hybrid HSE06, r²SCAN with 1/ε∞ of exact exchange (DD-r²SCAN), the middle-range hybrid HISS and plain r²SCAN. Each has its own band edges and its own curves, along the line between the two charges' minima. A small v is a vacancy. HSE06's levels passed their lab check, missing 55 measured ones, mostly in Si, Ge and GaN, by 0.13 eV on average (10% of the gap), while HISS's and r²SCAN's failed it. HSE06's differences within a host missed by 0.14 eV, nearly their own mean size, its only three in oxides were about 0.4 eV too shallow, and no gate oxide or silicon nitride was checked."], "members": [{"member": "(+2/+1)", "note": "+1 is never the stable charge. Its own record has further notes. The search for starts, in HSE06 or r²SCAN, met a state well under its own lowest Ni_Ti(+2), at this charge or another, in which the host had rearranged further or another defect had formed. That state wasn't taken as a start.", "DD-r²SCAN": 0.46, "HISS": 0.93}, {"member": "(+1/0)", "note": "+1 is never the stable charge. Its own record has further notes. The search for starts, in HSE06 or r²SCAN, met a state well under its own lowest Ni_Ti(0), at this charge or another, in which the host had rearranged further or another defect had formed. That state wasn't taken as a start.", "DD-r²SCAN": 0.46, "HISS": 0.87}, {"member": "(0/-1)", "note": "Its own record has further notes. The search for starts, in HSE06 or r²SCAN, met a state well under its own lowest Ni_Ti(0), at this charge or another, in which the host had rearranged further or another defect had formed. That state wasn't taken as a start.", "HSE06": 0.44, "DD-r²SCAN": 0.54, "HISS": 0.59, "r²SCAN": 0.3}, {"member": "(-1/-2)", "note": "Its own record has further notes.", "HSE06": 0.82, "DD-r²SCAN": 0.84, "r²SCAN": 0.58}]}, {"quantity": "the mean of the two charges' relaxation energies, in eV", "methods_and_checks": ["DFT, in supercells of 120 to 224 sites, with the screened hybrid HSE06, r²SCAN with 1/ε∞ of exact exchange (DD-r²SCAN), the middle-range hybrid HISS and plain r²SCAN. Each has its own band edges and its own curves, along the line between the two charges' minima. A small v is a vacancy. These missed their lab check: 20 in HSE06, mostly in GaN, were too large by 0.17 eV on average (53% of their mean), as an offset and not a factor, though changes within a host were good to 28%."], "members": [{"member": "(+2/+1)", "note": "+1 is never the stable charge. Its own record has further notes. HSE06's and DD-r²SCAN's rest on an extended curve.", "HSE06": 1.07, "HISS": 1.24}, {"member": "(+1/0)", "note": "+1 is never the stable charge. Its own record has further notes. HSE06's, DD-r²SCAN's and HISS's rest on an extended curve.", "HSE06": 1.09, "DD-r²SCAN": 1.07, "HISS": 1.27}, {"member": "(0/-1)", "note": "Its own record has further notes.", "DD-r²SCAN": 1.02, "HISS": 1.17, "r²SCAN": 0.83}, {"member": "(-1/-2)", "note": "Its own record has further notes.", "HSE06": 1.15, "DD-r²SCAN": 1.07, "HISS": 1.3, "r²SCAN": 0.9}]}, {"quantity": "the classical barrier to capturing an electron, in eV, where the level is in the gap and the curves give one under 2.5", "methods_and_checks": ["DFT, in supercells of 120 to 224 sites, with the screened hybrid HSE06, r²SCAN with 1/ε∞ of exact exchange (DD-r²SCAN), the middle-range hybrid HISS and plain r²SCAN. Each has its own band edges and its own curves, along the line between the two charges' minima. A small v is a vacancy. These missed their lab check: half of 16 in HSE06 were 0.12 to 2.3 eV where the measured activation energy is under 0.09, so a high one doesn't show that the real capture is slow."], "members": [{"member": "(+2/+1)", "note": "+1 is never the stable charge. Its own record has further notes. HSE06's, DD-r²SCAN's and HISS's rest on an extended curve."}, {"member": "(+1/0)", "note": "+1 is never the stable charge. Its own record has further notes."}, {"member": "(0/-1)", "note": "Its own record has further notes. HSE06's, DD-r²SCAN's, HISS's and r²SCAN's rest on an extended curve."}, {"member": "(-1/-2)", "note": "Its own record has further notes."}]}, {"quantity": "the classical barrier to capturing a hole, in eV, where the level is in the gap and the curves give one under 2.5", "methods_and_checks": ["DFT, in supercells of 120 to 224 sites, with the screened hybrid HSE06, r²SCAN with 1/ε∞ of exact exchange (DD-r²SCAN), the middle-range hybrid HISS and plain r²SCAN. Each has its own band edges and its own curves, along the line between the two charges' minima. A small v is a vacancy. These missed their lab check: half of 16 in HSE06 were 0.12 to 2.3 eV where the measured activation energy is under 0.09, so a high one doesn't show that the real capture is slow."], "members": [{"member": "(+2/+1)", "note": "+1 is never the stable charge. Its own record has further notes. HSE06's and DD-r²SCAN's rest on an extended curve.", "DD-r²SCAN": 0.09, "HISS": 0.03}, {"member": "(+1/0)", "note": "+1 is never the stable charge. Its own record has further notes. HSE06's, DD-r²SCAN's and HISS's rest on an extended curve.", "HISS": 0.04}, {"member": "(0/-1)", "note": "Its own record has further notes.", "HSE06": 0.09, "DD-r²SCAN": 0.06, "HISS": 0.07, "r²SCAN": 0.09}, {"member": "(-1/-2)", "note": "Its own record has further notes. r²SCAN's rests on an extended curve.", "HSE06": 0.02, "DD-r²SCAN": 0.01, "HISS": 0.01, "r²SCAN": 0.03}]}]}